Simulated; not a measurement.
{"formula": "C15H16N4O4", "space_group": "C222_1", "property": "relaxed structure and formation energy", "method": {"name": "r²SCAN+rVV10", "program": "dft", "known_error": "On molecular and organic crystals with hydrogen in our tests, none with a Hubbard U, it put 14 formation energies 0.1 eV per atom below their measured enthalpies, and made volumes 5% too small, on average. Its competing phases and elements may have used any of our builds. Put on one zero, their energies agreed within 0.13 meV per atom in nine of ten, but about one magnetic run in fifty ended in another state."}, "notes": ["The hull is built from a list of measured and predicted phases of these elements, in the same method. Most of those were relaxed by a learned potential and then loosely by DFT, which in a few left the potential's cell as it was.", "The formation energy leaves out zero-point energy, which matters with so much hydrogen, and in our tests those of compounds rich in N–H bonds lay 0.06 to 0.19 eV per atom below their measured enthalpies.", "The cohesive energy is relative to free atoms, and not to free molecules.", "An organic compound can lie far above the hull and still keep, since its bonds change only over high barriers.", "The groups are judged by their atoms' distances, and leave out bonds to metals.", "A label such as C1 counts that element's sites, in the structure's order.", "The formation energy is relative to graphite, H₂ molecules, O₂ molecules and N₂ molecules.", "Our list of phases has no other structure of this formula, so none was compared.", "In a crystal of molecules, the gap in r²SCAN+rVV10 was typically 35 to 45% narrower than by G₀W₀ in our tests."], "structure": {"cell": {"a": 4.522, "b": 11.986, "c": 26.071}, "sites": [["C", "4b", 0, 0.1797, 0.25], ["C", "8c", -0.0186, 0.245, 0.8436], ["C", "8c", 0.0785, 0.2413, 0.4485], ["C", "8c", 0.103, 0.1264, 0.456], ["C", "8c", 0.0603, 0.0527, 0.0736], ["C", "8c", 0.112, 0.2814, 0.0887], ["C", "8c", 0.2202, 0.2912, 0.6193], ["C", "8c", 0.2509, 0.4074, 0.6117], ["H", "8c", 0.0225, 0.4409, 0.8352], ["H", "8c", 0.0035, 0.1541, 0.842], ["H", "8c", 0.045, 0.0368, 0.9321], ["H", "8c", 0.2076, 0.298, 0.4718], ["H", "8c", 0.1449, 0.3277, 0.2817], ["H", "8c", 0.1729, 0.5032, 0.2471], ["H", "8c", 0.2524, 0.0948, 0.4851], ["H", "8c", 0.1297, 0.3703, 0.0955], ["O", "4b", 0, 0.0763, 0.25], ["O", "4b", 0, 0.4542, 0.25], ["O", "8c", 0.1022, 0.4822, 0.6401], ["N", "8c", 0.1354, 0.3086, 0.8137], ["N", "8c", 0.1755, 0.2426, 0.2811]], "relaxed_in": "r²SCAN+rVV10", "before_relaxation": {"source": "a measured one from the Crystallography Open Database", "space_group": "C222_1", "cell": {"a": 4.544, "b": 12.203, "c": 27.359}, "sites": [["C", "4b", 0, 0.1764, 0.25], ["C", "8c", 0.0084, 0.2515, 0.8424], ["C", "8c", 0.0203, 0.2398, 0.4459], ["C", "8c", 0.0456, 0.129, 0.4546], ["C", "8c", 0.1068, 0.0568, 0.0739], ["C", "8c", 0.1573, 0.2761, 0.0908], ["C", "8c", 0.1847, 0.2948, 0.6202], ["C", "8c", 0.2146, 0.4068, 0.6115], ["H", "8c", 0.021, 0.452, 0.8398], ["H", "8c", 0.0279, 0.1759, 0.8394], ["H", "8c", 0.0903, 0.018, 0.9321], ["H", "8c", 0.1241, 0.2895, 0.465], ["H", "8c", 0.147, 0.3069, 0.2819], ["H", "8c", 0.154, 0.486, 0.2495], ["H", "8c", 0.1656, 0.1036, 0.4797], ["H", "8c", 0.1729, 0.3511, 0.0962], ["O", "4b", 0, 0.0757, 0.25], ["O", "4b", 0, 0.4498, 0.25], ["O", "8c", 0.0756, 0.4831, 0.6388], ["N", "8c", 0.1526, 0.3133, 0.8136], ["N", "8c", 0.1669, 0.2373, 0.2804]]}}, "values": {"formation_energy_eV_per_atom": -0.22, "energy_above_hull_meV_per_atom": 229, "cohesive_energy_eV_per_atom": 4.93, "band_gap_eV": 2.51, "gap_is_direct": false, "least_direct_gap_eV": 2.62, "density_g_per_cm3": 1.49, "volume_Å3_per_atom": 9.06, "magnetic_order": "none", "covalent_groups_of_non_metals_per_formula_unit": {"C15H14N4O3": 1, "H2O": 1}, "dimensions_of_bonding": 0, "is_polar": false, "nearest_neighbours_Å": {"H–O": 0.98, "H–N": 1.03, "C–H": 1.08, "C–O": 1.24, "C–N": 1.29, "C–C": 1.38}, "neighbours": {"C1": "1 O at 1.24 Å and 2 N at 1.36 Å", "C2": "1 H at 1.10 Å, 1 N at 1.29 Å and 1 C at 1.44 Å (N–C–C 121°)", "C3, C4, C5 and C6": "1 H at 1.08 Å and 2 C at 1.38 to 1.40 Å (C–C–C 119 to 121°)", "C7": "3 C (1 at 1.40, 1 at 1.41 and 1 at 1.44 Å)", "C8": "1 O at 1.34 Å and 2 C at 1.39 and 1.41 Å", "H1": "1 O at 0.99 Å, facing 1 N at 1.76 Å (O–H···N 146°)", "H2, H3, H4, H7 and H8": "1 C at 1.08 to 1.10 Å", "H5": "1 N at 1.03 Å, facing 1 O at 1.85 Å (N–H···O 149°)", "H6": "1 O at 0.98 Å, facing 1 O at 1.72 Å (O–H···O 171°)", "O1": "1 C at 1.24 Å", "O2": "2 H at 0.98 Å (106° apart)", "O3": "1 H at 0.99 Å and 1 C at 1.34 Å", "N1": "1 C at 1.29 Å and 1 N at 1.35 Å (C–N–N 117°)", "N2": "1 H at 1.03 Å, 1 N at 1.35 Å and 1 C at 1.36 Å (N–N–C 119°)"}, "lowest_mixture_of_other_formulas": [{"formula": "NH3·H2O", "space_group": "Pbca", "share_of_atoms": 0.359, "formation_energy_eV_per_atom": -0.675}, {"formula": "C", "share_of_atoms": 0.359}, {"formula": "NH4CH2O2N", "space_group": "Ibam", "share_of_atoms": 0.282, "formation_energy_eV_per_atom": -0.731, "structure_is_from": "the Materials Project"}], "energy_above_that_mixture_meV_per_atom": 229}, "measured": ["Measured at 295 K: a = 4.544 Å, b = 12.203 Å and c = 27.359 Å (Crystal Growth & Design, 2014; COD 4510553). The relaxed volume is 6.9% smaller. In the measured cell, the relaxed fractional coordinates put every atom but H within 0.28 Å of its measured place, and every H within 0.44 Å. A measured place of H is often rough, above all where it was found with X-rays, which hardly see H and put it too near the atom that it is bonded to."], "notes_on_the_results": {"notes": ["DFT reaches this structure both by itself and after a learned potential has taken the relaxation's first steps. No distortion of lower symmetry was looked for, except any that an order of spins or orbitals brings, so the crystal may be unstable against one.", "Its volume ends 7% smaller than in the measured structure from which it began. The calculation leaves out thermal and zero-point expansion.", "The strongest bonds, judged by their lengths, form separate C₁₅H₁₄O₃N₄ and H₂O groups, and the shortest contact between those is H–O at 1.72 Å. Between atoms other than H it is O–O at 2.69 Å.", "No moments survive from a start with parallel spins.", "The band gap is indirect, from the zone-boundary point k = (0.5, 0.5, 0) to Γ. The least direct gap lies at a point near k = (0.55, 0.04, 0). Here k is in the reciprocal axes of the conventional cell."]}, "run_times": {"relaxation_and_ground_state": ["The learned potential PET-MAD, first guess at the structure, which DFT may not use (78 atoms): 43 s on 4 vCPUs (Intel Xeon).", "r²SCAN+rVV10 single point, 2 runs (78 atoms, 25 k-points, spin-polarised): 51 to 65 s each on 16 vCPUs (Intel Xeon).", "r²SCAN+rVV10 relaxation, 5 runs (78 atoms): from 16 s (25 k-points, 2 steps) to 1.8 min (25 k-points, 14 steps) on 16 vCPUs (Intel Xeon), summing to 4.4 min.", "r²SCAN+rVV10 single point with band energies, 3 runs (78 atoms, 25 k-points): from 37 s (bands at 10 k-points) to 47 s (bands at 42 k-points) on 16 vCPUs (Intel Xeon), summing to 2.1 min.", "Together these used 2.3 vCPU-hours."]}}